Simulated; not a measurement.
{"pair": "P–Os", "atomic_numbers": [15, 76], "series": ["Short-range repulsion between P and another atom", "Short-range repulsion between Os and another atom"], "about": "The energy of two neutral atoms as they're pushed together, over that of the separate atoms in the same method. It sets how an ion scatters and slows in plasma etching, sputtering and implantation. Each value is that of the lowest electronic state found with the nuclei at rest. A real collision can be too fast to stay in that state, and can eject electrons, and in a solid the neighbours change the last few eV.", "method": "All-electron calculations in PySCF, spin-unrestricted, with scalar relativity (spin-free X2C), Gaussian nuclei, density fitting and no spin–orbit coupling. The basis is Dyall's uncontracted all-electron triple-zeta one, to which we added even-tempered diffuse functions, and d and f functions in its gaps. It has no counterpoise correction. Of the functionals, r²SCAN is the main one, and only ωB97M-V has a term for dispersion.", "search": "At each distance r²SCAN searched the spins and the numbers of filled σ, π, δ and φ orbitals, in the like double-zeta basis, with real orbitals and the symmetry C2v. It moved one electron at a time, tried the neighbouring distances' configurations and orbitals, and tried opposite spins on the two atoms. The other methods ranked up to twelve of its configurations within 2 eV of its lowest, in that basis. Its own lowest few and each of theirs were then run in the triple-zeta basis, where each method gives its lowest. They all start from r²SCAN's orbitals, so they can miss a state that it puts higher or lacks, as where Hartree–Fock would part the two spins further, or slide into another of the same symmetry. No solution's stability was tested, so one may be a saddle point, and too high. For each free atom, up to eight within 2 eV were run in every method. A d-block atom was also run from every high-spin filling of its s and d orbitals, and of their hybrids. Under about 100 eV, Hartree–Fock then made a like search of its own for the pair, and gives the lower of its two results. MP2 and CCSD(T) weren't run on that search's states.", "correlated_methods": "CCSD(T) is unrestricted MP2 in the triple-zeta basis, plus the difference between CCSD(T) and MP2 in the double-zeta one, without its highest empty orbitals. For the pair it's the lowest over the configurations that are lowest in r²SCAN, ωB97M-V or MP2. A run with an amplitude over 0.6 has broken down, and isn't counted, for the pair or for an atom. CCSD(T) also needs the same Hartree–Fock determinant in both bases. So under 100 eV it isn't given where a jump in the difference between their MP2 correlation energies suggests otherwise, as at about 0.2% of points. MP2 and CCSD(T) correlate the outer 33 of the 91 electrons, and are given only at distances where a gap still lies between those and the rest. In MP2 tests of four heavy pairs that freeze shallow shells, that raised the repulsion by up to 4% at 20 to 110 eV, and by up to 16% at a few eV.", "formulas": "ZBL, Kr–C and Molière aren't calculations of this pair. They're the general screened Coulomb formulas that simulators of sputtering and implantation use, with the last two on Firsov's screening length, as in SDTrimSP's manual (Mutzke et al., report IPP 2019-02).", "numerical_checks": "A sample of 89 pairs was searched again, about twice as widely. Atoms with open d shells are the hardest to search, and there is one such atom in 39 of those pairs, and two in 14. Of the sample's 1845 distances, the second search was over 0.05 eV lower at 5 (at worst by 0.08 eV, for Mg–La at 2.2 Å, or 4% of its energy of 2.11 eV), and the first at 4 (at worst by 0.12 eV, for Br–Zr at 2 Å, or 7.1% of its energy of -1.67 eV). At 24 test geometries of 12 pairs, a much finer grid, exact integrals on the same density, and dropping fewer nearly dependent functions each moved r²SCAN's repulsion by at most 0.004 eV, and at most 0.7%.", "lab_check": "This sort of pair hasn't been checked against measurements, which we have only for pairs of noble gases. Pairs of noble gases missed our check against 26 curves of 14 pairs, which were fitted to the scattering of fast beams between 1954 and 1974, and mostly come from one review (Leonas, Sov. Phys. Usp. 15, 266 (1973)). At the middles of those curves, from 0.4 to 78 eV, r²SCAN's closest approach is off by a mean 5.4% (the mark was 5%, the signed mean is +3.7% and the worst 13%), CCSD(T)'s by 5.4% and the ZBL formula's by 9.7%. In its changes between pairs, of a mean 0.61 Å, r²SCAN is off by 21% (the mark was a third), with the right sign in 219 of the 222 over 0.1 Å.", "doubts": ["All the methods lack spin–orbit coupling, which is strong in Os. In rough tests of six pairs with W, Pt, Pb or Bi (smeared r²SCAN without spin, in the double-zeta basis), it raised the repulsion by 8 to 48% at 2 to 5 eV, and moved it by up to 5% near 35 eV, and by at most 0.6% over 200 eV. So the last few eV are probably too low, and the free atom's spin needn't be the real one's."], "free_atoms_in_r²SCAN": {"P": {"spin": 3, "highest_filled_level_eV": -6.68}, "Os": {"spin": 4, "highest_filled_level_eV": -5.02}}, "energies_eV": [{"distance_Å": 0.25, "r²SCAN": 10550.1, "LDA": 10533.2, "PBE0": 10546.4, "ωB97M-V": 10550.0, "Hartree–Fock": 10555.0, "MP2": 10557.0, "CCSD(T)": 10557.0, "ZBL": 11382.0, "Kr–C": 10650.1, "Molière": 10791.7}, {"distance_Å": 0.3, "r²SCAN": 6731.3, "LDA": 6717.2, "PBE0": 6728.9, "ωB97M-V": 6731.9, "Hartree–Fock": 6737.7, "ZBL": 7337.3, "Kr–C": 6863.8, "Molière": 7241.7}, {"distance_Å": 0.35, "r²SCAN": 4512.0, "LDA": 4499.6, "PBE0": 4510.1, "ωB97M-V": 4512.8, "Hartree–Fock": 4518.3, "ZBL": 4940.2, "Kr–C": 4610.0, "Molière": 5082.2}, {"distance_Å": 0.4, "r²SCAN": 3133.6, "LDA": 3122.3, "PBE0": 3131.9, "ωB97M-V": 3134.3, "Hartree–Fock": 3140.2, "ZBL": 3441.2, "Kr–C": 3196.2, "Molière": 3679.3}, {"distance_Å": 0.45, "r²SCAN": 2218.7, "LDA": 2209.0, "PBE0": 2217.2, "ωB97M-V": 2219.2, "Hartree–Fock": 2224.2, "ZBL": 2463.2, "Kr–C": 2273.4, "Molière": 2723.4}, {"distance_Å": 0.5, "r²SCAN": 1596.8, "LDA": 1588.6, "PBE0": 1595.7, "ωB97M-V": 1597.3, "Hartree–Fock": 1601.1, "ZBL": 1802.8, "Kr–C": 1651.8, "Molière": 2049.1}, {"distance_Å": 0.6, "r²SCAN": 877.8, "LDA": 871.9, "PBE0": 877.5, "ωB97M-V": 878.6, "Hartree–Fock": 881.9, "MP2": 879.6, "CCSD(T)": 880.5, "ZBL": 1017.3, "Kr–C": 917.7, "Molière": 1200.7}, {"distance_Å": 0.7, "r²SCAN": 517.8, "LDA": 512.9, "PBE0": 517.8, "ωB97M-V": 518.5, "Hartree–Fock": 522.5, "MP2": 518.9, "CCSD(T)": 520.0, "ZBL": 605.0, "Kr–C": 537.4, "Molière": 726.3}, {"distance_Å": 0.8, "r²SCAN": 316.4, "LDA": 312.2, "PBE0": 316.5, "ωB97M-V": 317.1, "Hartree–Fock": 321.4, "MP2": 317.2, "CCSD(T)": 318.4, "ZBL": 374.0, "Kr–C": 327.2, "Molière": 449.1}, {"distance_Å": 0.9, "r²SCAN": 194.8, "LDA": 190.7, "PBE0": 194.9, "ωB97M-V": 195.3, "Hartree–Fock": 199.9, "MP2": 195.0, "CCSD(T)": 196.3, "ZBL": 238.3, "Kr–C": 205.1, "Molière": 282.2}, {"distance_Å": 1.0, "r²SCAN": 120.0, "LDA": 116.5, "PBE0": 120.1, "ωB97M-V": 120.5, "Hartree–Fock": 125.6, "MP2": 119.9, "CCSD(T)": 121.3, "ZBL": 155.7, "Kr–C": 131.3, "Molière": 179.6}, {"distance_Å": 1.1, "r²SCAN": 73.6, "LDA": 70.5, "PBE0": 73.8, "ωB97M-V": 74.12, "Hartree–Fock": 79.19, "MP2": 73.02, "CCSD(T)": 74.53, "ZBL": 103.9, "Kr–C": 85.47, "Molière": 115.4}, {"distance_Å": 1.2, "r²SCAN": 44.99, "LDA": 42.18, "PBE0": 45.17, "ωB97M-V": 45.43, "Hartree–Fock": 50.42, "MP2": 44.27, "CCSD(T)": 45.74, "ZBL": 70.7, "Kr–C": 56.34, "Molière": 74.82}, {"distance_Å": 1.3, "r²SCAN": 26.92, "LDA": 24.32, "PBE0": 27.01, "ωB97M-V": 27.18, "Hartree–Fock": 31.98, "MP2": 26.22, "CCSD(T)": 27.59, "ZBL": 48.94, "Kr–C": 37.51, "Molière": 48.84}, {"distance_Å": 1.4, "r²SCAN": 14.65, "LDA": 12.36, "PBE0": 14.83, "ωB97M-V": 15.0, "Hartree–Fock": 19.56, "MP2": 14.04, "CCSD(T)": 15.2, "ZBL": 34.41, "Kr–C": 25.16, "Molière": 32.07}, {"distance_Å": 1.5, "r²SCAN": 6.633, "LDA": 4.481, "PBE0": 6.833, "ωB97M-V": 7.008, "Hartree–Fock": 11.56, "MP2": 5.962, "CCSD(T)": 7.124, "ZBL": 24.54, "Kr–C": 16.99, "Molière": 21.16}, {"distance_Å": 1.6, "r²SCAN": 1.574, "LDA": -0.467, "PBE0": 1.806, "ωB97M-V": 1.985, "Hartree–Fock": 6.544, "MP2": 0.89, "CCSD(T)": 2.018, "ZBL": 17.74, "Kr–C": 11.54, "Molière": 14.03}, {"distance_Å": 1.8, "r²SCAN": -3.211, "LDA": -5.093, "PBE0": -2.908, "ωB97M-V": -2.691, "Hartree–Fock": 1.686, "MP2": -3.04, "CCSD(T)": -2.755, "ZBL": 9.6, "Kr–C": 5.385, "Molière": 6.236}, {"distance_Å": 2.0, "r²SCAN": -4.238, "LDA": -6.013, "PBE0": -3.869, "ωB97M-V": -3.579, "Hartree–Fock": -0.143, "MP2": -4.402, "CCSD(T)": -3.74, "ZBL": 5.404, "Kr–C": 2.547, "Molière": 2.806}], "closest_approach": {"about": "The turning point of a head-on collision with that energy in the centre-of-mass frame, by interpolating each method's energies.", "values": [{"energy_eV": 1, "distance_Å": {"r²SCAN": 1.616, "LDA": 1.564, "PBE0": 1.622, "ωB97M-V": 1.627, "Hartree–Fock": 1.845, "MP2": 1.597, "CCSD(T)": 1.628, "ZBL": 2.651, "Kr–C": 2.254, "Molière": 2.262}, "formulas'_errors_in_%_of_r²SCAN's_distance": {"ZBL": 64.0, "Kr–C": 39.5, "Molière": 40.0}, "of_the_methods_but_Hartree–Fock": {"spread_in_%_of_r²SCAN's_distance": 4.0, "against_ZBL": "all stop the atoms closer together"}}, {"energy_eV": 3, "distance_Å": {"r²SCAN": 1.566, "LDA": 1.525, "PBE0": 1.571, "ωB97M-V": 1.575, "Hartree–Fock": 1.728, "MP2": 1.55, "CCSD(T)": 1.576, "ZBL": 2.217, "Kr–C": 1.956, "Molière": 1.983}, "formulas'_errors_in_%_of_r²SCAN's_distance": {"ZBL": 41.6, "Kr–C": 24.9, "Molière": 26.6}, "of_the_methods_but_Hartree–Fock": {"spread_in_%_of_r²SCAN's_distance": 3.2, "against_ZBL": "all stop the atoms closer together"}}, {"energy_eV": 10, "distance_Å": {"r²SCAN": 1.452, "LDA": 1.426, "PBE0": 1.455, "ωB97M-V": 1.457, "Hartree–Fock": 1.526, "MP2": 1.445, "CCSD(T)": 1.459, "ZBL": 1.786, "Kr–C": 1.637, "Molière": 1.683}, "formulas'_errors_in_%_of_r²SCAN's_distance": {"ZBL": 23.0, "Kr–C": 12.7, "Molière": 15.9}, "of_the_methods_but_Hartree–Fock": {"spread_in_%_of_r²SCAN's_distance": 2.3, "against_ZBL": "all stop the atoms closer together"}}, {"energy_eV": 30, "distance_Å": {"r²SCAN": 1.28, "LDA": 1.263, "PBE0": 1.28, "ωB97M-V": 1.282, "Hartree–Fock": 1.313, "MP2": 1.275, "CCSD(T)": 1.284, "ZBL": 1.44, "Kr–C": 1.356, "Molière": 1.416}, "formulas'_errors_in_%_of_r²SCAN's_distance": {"ZBL": 12.5, "Kr–C": 5.9, "Molière": 10.6}, "of_the_methods_but_Hartree–Fock": {"spread_in_%_of_r²SCAN's_distance": 1.6, "against_ZBL": "all stop the atoms closer together"}}, {"energy_eV": 100, "distance_Å": {"r²SCAN": 1.037, "LDA": 1.031, "PBE0": 1.038, "ωB97M-V": 1.038, "Hartree–Fock": 1.049, "MP2": 1.037, "CCSD(T)": 1.04, "ZBL": 1.11, "Kr–C": 1.063, "Molière": 1.133}, "formulas'_errors_in_%_of_r²SCAN's_distance": {"ZBL": 7.0, "Kr–C": 2.5, "Molière": 9.2}, "of_the_methods_but_Hartree–Fock": {"spread_in_%_of_r²SCAN's_distance": 0.9, "against_ZBL": "all stop the atoms closer together"}}, {"energy_eV": 300, "distance_Å": {"r²SCAN": 0.811, "LDA": 0.808, "PBE0": 0.811, "ωB97M-V": 0.811, "Hartree–Fock": 0.814, "MP2": 0.811, "CCSD(T)": 0.812, "ZBL": 0.848, "Kr–C": 0.818, "Molière": 0.887}, "formulas'_errors_in_%_of_r²SCAN's_distance": {"ZBL": 4.6, "Kr–C": 0.9, "Molière": 9.3}, "of_the_methods_but_Hartree–Fock": {"spread_in_%_of_r²SCAN's_distance": 0.5, "against_ZBL": "all stop the atoms closer together"}}, {"energy_eV": 1000, "distance_Å": {"r²SCAN": 0.577, "LDA": 0.576, "PBE0": 0.577, "ωB97M-V": 0.577, "Hartree–Fock": 0.578, "ZBL": 0.603, "Kr–C": 0.585, "Molière": 0.636}, "formulas'_errors_in_%_of_r²SCAN's_distance": {"ZBL": 4.5, "Kr–C": 1.3, "Molière": 10.2}, "of_the_methods_but_Hartree–Fock": {"spread_in_%_of_r²SCAN's_distance": 0.2, "against_ZBL": "all stop the atoms closer together"}}, {"energy_eV": 3000, "distance_Å": {"r²SCAN": 0.4062, "LDA": 0.4057, "PBE0": 0.4061, "ωB97M-V": 0.4062, "Hartree–Fock": 0.4065, "ZBL": 0.4201, "Kr–C": 0.409, "Molière": 0.4336}, "formulas'_errors_in_%_of_r²SCAN's_distance": {"ZBL": 3.4, "Kr–C": 0.7, "Molière": 6.7}, "of_the_methods_but_Hartree–Fock": {"spread_in_%_of_r²SCAN's_distance": 0.1, "against_ZBL": "all stop the atoms closer together"}}]}, "momentum_transfer_cross_section": {"about": "The classical scattering integral of 1 − cos θ over the impact area, at that energy in the centre-of-mass frame, by our own quadrature. A calculated curve counts only where it's positive, so the pair's attraction is left out. The nuclear stopping is the energy that the moving atom loses to one at rest, integrated over the impact area, and so is that area times half its loss in a head-on collision. It's for the elements' mean masses, and leaves out electronic stopping.", "values": [{"energy_eV": 100, "area_Å²": {"r²SCAN": 3.92, "LDA": 3.86, "PBE0": 3.92, "ωB97M-V": 3.92, "Hartree–Fock": 4.01, "MP2": 3.9, "CCSD(T)": 3.93, "ZBL": 4.53, "Kr–C": 4.13, "Molière": 4.62}, "formulas'_errors_in_%_of_r²SCAN's_area": {"ZBL": 15.7, "Kr–C": 5.4, "Molière": 18.0}, "nuclear_stopping": {"P on Os": {"energy_in_the_laboratory_eV": 116, "eV_Å²": {"r²SCAN": 110.0, "ZBL": 127.0}}, "Os on P": {"energy_in_the_laboratory_eV": 714, "eV_Å²": {"r²SCAN": 673.0, "ZBL": 779.0}}}}, {"energy_eV": 300, "area_Å²": {"r²SCAN": 2.48, "LDA": 2.46, "PBE0": 2.48, "ωB97M-V": 2.48, "Hartree–Fock": 2.5, "MP2": 2.48, "CCSD(T)": 2.49, "ZBL": 2.72, "Kr–C": 2.52, "Molière": 2.93}, "formulas'_errors_in_%_of_r²SCAN's_area": {"ZBL": 9.5, "Kr–C": 1.7, "Molière": 18.1}, "nuclear_stopping": {"P on Os": {"energy_in_the_laboratory_eV": 349, "eV_Å²": {"r²SCAN": 208.0, "ZBL": 228.0}}, "Os on P": {"energy_in_the_laboratory_eV": 2142, "eV_Å²": {"r²SCAN": 1280.0, "ZBL": 1400.0}}}}, {"energy_eV": 1000, "area_Å²": {"r²SCAN": 1.32, "LDA": 1.31, "PBE0": 1.32, "ωB97M-V": 1.32, "Hartree–Fock": 1.32, "ZBL": 1.43, "Kr–C": 1.34, "Molière": 1.59}, "formulas'_errors_in_%_of_r²SCAN's_area": {"ZBL": 8.5, "Kr–C": 1.7, "Molière": 20.7}, "nuclear_stopping": {"P on Os": {"energy_in_the_laboratory_eV": 1163, "eV_Å²": {"r²SCAN": 369.0, "ZBL": 400.0}}, "Os on P": {"energy_in_the_laboratory_eV": 7142, "eV_Å²": {"r²SCAN": 2270.0, "ZBL": 2460.0}}}}, {"energy_eV": 3000, "area_Å²": {"r²SCAN": 0.674, "LDA": 0.672, "PBE0": 0.674, "ωB97M-V": 0.674, "Hartree–Fock": 0.674, "ZBL": 0.725, "Kr–C": 0.686, "Molière": 0.795}, "formulas'_errors_in_%_of_r²SCAN's_area": {"ZBL": 7.6, "Kr–C": 1.8, "Molière": 18.0}, "nuclear_stopping": {"P on Os": {"energy_in_the_laboratory_eV": 3488, "eV_Å²": {"r²SCAN": 566.0, "ZBL": 609.0}}, "Os on P": {"energy_in_the_laboratory_eV": 21425, "eV_Å²": {"r²SCAN": 3480.0, "ZBL": 3740.0}}}}]}, "electronic_states": {"about": "In r²SCAN. The screening is the energy as a share of the bare nuclei's repulsion. The spin is the excess of electrons with one spin over those with the other, or 2S. Where S² is well over S(S + 1), the determinant mixes several spin states, and its spin needn't be the true ground state's. Other methods' spins are given where their lowest configuration's differs. A dipole is positive if the second atom's end is. The next configuration's energy is over the lowest's, and is given only where one that was run lies within 1 eV. It has to differ in its numbers of σ, π, δ or φ electrons, or of doubly filled orbitals.", "values": [{"distance_Å": 0.25, "screening": 0.161, "electrons": "34 σ, 37 π, 16 δ, 4 φ", "spin": 1, "S²": 0.76, "highest_filled_level_eV": -3.65, "dipole_D": -2.42, "spin_in_other_methods": {"Hartree–Fock": 3}, "next_configuration_eV": 0.31, "starts_tried": 10}, {"distance_Å": 0.3, "screening": 0.123, "electrons": "33 σ, 38 π, 16 δ, 4 φ", "spin": 3, "S²": 3.75, "highest_filled_level_eV": -4.37, "dipole_D": -3.69, "starts_tried": 12}, {"distance_Å": 0.35, "screening": 0.0962, "electrons": "33 σ, 38 π, 16 δ, 4 φ", "spin": 3, "S²": 3.75, "highest_filled_level_eV": -4.53, "dipole_D": -3.93, "starts_tried": 13}, {"distance_Å": 0.4, "screening": 0.0764, "electrons": "34 σ, 37 π, 16 δ, 4 φ", "spin": 1, "S²": 0.76, "highest_filled_level_eV": -4.07, "dipole_D": -3.02, "spin_in_other_methods": {"Hartree–Fock": 3}, "next_configuration_eV": 0.66, "starts_tried": 10}, {"distance_Å": 0.45, "screening": 0.0608, "electrons": "34 σ, 37 π, 16 δ, 4 φ", "spin": 1, "S²": 0.76, "highest_filled_level_eV": -4.12, "dipole_D": -2.31, "spin_in_other_methods": {"Hartree–Fock": 3}, "next_configuration_eV": 0.75, "starts_tried": 10}, {"distance_Å": 0.5, "screening": 0.0486, "electrons": "34 σ, 37 π, 16 δ, 4 φ", "spin": 1, "S²": 0.76, "highest_filled_level_eV": -4.41, "dipole_D": -1.94, "spin_in_other_methods": {"Hartree–Fock": 3}, "next_configuration_eV": 0.25, "starts_tried": 9}, {"distance_Å": 0.6, "screening": 0.0321, "electrons": "33 σ, 38 π, 16 δ, 4 φ", "spin": 3, "S²": 3.76, "highest_filled_level_eV": -5.42, "dipole_D": 0.1, "next_configuration_eV": 0.84, "starts_tried": 11}, {"distance_Å": 0.7, "screening": 0.0221, "electrons": "33 σ, 38 π, 16 δ, 4 φ", "spin": 3, "S²": 3.76, "highest_filled_level_eV": -5.64, "dipole_D": 0.65, "starts_tried": 11}, {"distance_Å": 0.8, "screening": 0.0154, "electrons": "33 σ, 38 π, 16 δ, 4 φ", "spin": 3, "S²": 3.76, "highest_filled_level_eV": -5.29, "dipole_D": 1.47, "next_configuration_eV": 0.64, "starts_tried": 12}, {"distance_Å": 0.9, "screening": 0.0107, "electrons": "34 σ, 37 π, 16 δ, 4 φ", "spin": 1, "S²": 0.76, "highest_filled_level_eV": -4.35, "dipole_D": 1.81, "spin_in_other_methods": {"Hartree–Fock": 3}, "next_configuration_eV": 0.32, "starts_tried": 12}, {"distance_Å": 1.0, "screening": 0.00731, "electrons": "34 σ, 37 π, 16 δ, 4 φ", "spin": 1, "S²": 0.77, "highest_filled_level_eV": -3.73, "dipole_D": 2.38, "next_configuration_eV": 0.22, "starts_tried": 12}, {"distance_Å": 1.1, "screening": 0.00493, "electrons": "35 σ, 36 π, 16 δ, 4 φ", "spin": 1, "S²": 0.75, "highest_filled_level_eV": -4.14, "dipole_D": -2.13, "next_configuration_eV": 0.82, "starts_tried": 16}, {"distance_Å": 1.2, "screening": 0.00329, "electrons": "35 σ, 36 π, 16 δ, 4 φ", "spin": 1, "S²": 0.76, "highest_filled_level_eV": -4.68, "dipole_D": -1.47, "starts_tried": 29}, {"distance_Å": 1.3, "screening": 0.00213, "electrons": "35 σ, 36 π, 16 δ, 4 φ", "spin": 1, "S²": 0.76, "highest_filled_level_eV": -4.27, "dipole_D": -0.89, "next_configuration_eV": 0.24, "starts_tried": 33}, {"distance_Å": 1.4, "screening": 0.00125, "electrons": "36 σ, 36 π, 15 δ, 4 φ", "spin": 1, "S²": 0.75, "highest_filled_level_eV": -5.01, "dipole_D": -0.5, "next_configuration_eV": 0.5, "starts_tried": 29}, {"distance_Å": 1.5, "screening": 0.000606, "electrons": "36 σ, 36 π, 15 δ, 4 φ", "spin": 1, "S²": 0.76, "highest_filled_level_eV": -5.09, "dipole_D": -0.13, "starts_tried": 29}, {"distance_Å": 1.6, "screening": 0.000153, "electrons": "36 σ, 36 π, 15 δ, 4 φ", "spin": 1, "S²": 0.76, "highest_filled_level_eV": -5.11, "dipole_D": 0.13, "starts_tried": 29}, {"distance_Å": 1.8, "screening": -0.000352, "electrons": "36 σ, 36 π, 15 δ, 4 φ", "spin": 1, "S²": 0.77, "highest_filled_level_eV": -5.09, "dipole_D": 0.45, "next_configuration_eV": 0.81, "starts_tried": 29}, {"distance_Å": 2.0, "screening": -0.000516, "electrons": "36 σ, 36 π, 15 δ, 4 φ", "spin": 1, "S²": 0.85, "highest_filled_level_eV": -5.06, "dipole_D": 0.69, "spin_in_other_methods": {"Hartree–Fock": 5}, "next_configuration_eV": 0.37, "starts_tried": 35}]}, "convergence_with_the_basis": [{"distance_Å": 0.4, "r²SCAN_eV": {"double_zeta": 3162.3, "triple_zeta": 3133.6, "quadruple_zeta": 3129.6}, "triple_over_quadruple_in_%": 0.1}, {"distance_Å": 0.8, "r²SCAN_eV": {"double_zeta": 321.3, "triple_zeta": 316.4, "quadruple_zeta": 315.4}, "triple_over_quadruple_in_%": 0.3}, {"distance_Å": 1.3, "r²SCAN_eV": {"double_zeta": 27.71, "triple_zeta": 26.92, "quadruple_zeta": 26.75}, "triple_over_quadruple_in_%": 0.7}, {"distance_Å": 1.6, "r²SCAN_eV": {"double_zeta": 1.846, "triple_zeta": 1.574, "quadruple_zeta": 1.53}, "triple_over_quadruple_in_%": 2.9}], "against_VASP": {"about": "How close VASP's PAW files can come. These are other runs than those above: r²SCAN without spin and with Fermi smearing of 0.3 eV, for the pair and its atoms, so that both codes treat spin and occupations alike. The values are free energies. VASP had its PBE-made files, a cubic box of 11 Å and the stated cutoff. Its error is against PySCF with all electrons, and includes those of its frozen cores, its overlapping spheres, its cutoff and its box, and that of PySCF's basis. The box's reached 3.5% in tests with Cs, at 3 eV. VASP's error is given as a percentage only where the all-electron repulsion is over 3 eV. A null is a run that didn't converge or finish, as VASP's may not where its spheres overlap far.", "values": [{"distance_Å": 0.9, "all_electrons_eV": 191.5, "VASP_eV": {"P and Os at 400 eV": 97.41, "P and Os_pv at 400 eV": 117.2, "P_h and Os_sv_GW at 900 eV": 169.2}, "error_in_%": {"P and Os at 400 eV": -49.1, "P and Os_pv at 400 eV": -38.8, "P_h and Os_sv_GW at 900 eV": -11.7}}, {"distance_Å": 1.0, "all_electrons_eV": 116.7, "VASP_eV": {"P and Os at 400 eV": 68.22, "P and Os_pv at 400 eV": 79.0, "P_h and Os_sv_GW at 900 eV": 107.0}, "error_in_%": {"P and Os at 400 eV": -41.5, "P and Os_pv at 400 eV": -32.3, "P_h and Os_sv_GW at 900 eV": -8.3}}, {"distance_Å": 1.1, "all_electrons_eV": 70.68, "VASP_eV": {"P and Os at 400 eV": 47.26, "P and Os_pv at 400 eV": 53.08, "P_h and Os_sv_GW at 900 eV": 66.66}, "error_in_%": {"P and Os at 400 eV": -33.1, "P and Os_pv at 400 eV": -24.9, "P_h and Os_sv_GW at 900 eV": -5.7}}, {"distance_Å": 1.2, "all_electrons_eV": 42.05, "VASP_eV": {"P and Os at 400 eV": 31.8, "P and Os_pv at 400 eV": 34.79, "P_h and Os_sv_GW at 900 eV": 40.47}, "error_in_%": {"P and Os at 400 eV": -24.4, "P and Os_pv at 400 eV": -17.3, "P_h and Os_sv_GW at 900 eV": -3.7}}, {"distance_Å": 1.3, "all_electrons_eV": 23.65, "VASP_eV": {"P and Os at 400 eV": 19.97, "P and Os_pv at 400 eV": 21.38, "P_h and Os_sv_GW at 900 eV": 23.09}, "error_in_%": {"P and Os at 400 eV": -15.6, "P and Os_pv at 400 eV": -9.6, "P_h and Os_sv_GW at 900 eV": -2.4}}, {"distance_Å": 1.4, "all_electrons_eV": 11.52, "VASP_eV": {"P and Os at 400 eV": 10.65, "P and Os_pv at 400 eV": 11.26, "P_h and Os_sv_GW at 900 eV": 11.32}, "error_in_%": {"P and Os at 400 eV": -7.6, "P and Os_pv at 400 eV": -2.2, "P_h and Os_sv_GW at 900 eV": -1.7}}, {"distance_Å": 1.5, "all_electrons_eV": 3.628, "VASP_eV": {"P and Os at 400 eV": 3.643, "P and Os_pv at 400 eV": 3.888, "P_h and Os_sv_GW at 900 eV": 3.533}, "error_in_%": {"P and Os at 400 eV": 0.4, "P and Os_pv at 400 eV": 7.2, "P_h and Os_sv_GW at 900 eV": -2.6}}, {"distance_Å": 1.6, "all_electrons_eV": -1.38, "VASP_eV": {"P and Os at 400 eV": -1.207, "P and Os_pv at 400 eV": -1.125, "P_h and Os_sv_GW at 900 eV": -1.441}}, {"distance_Å": 1.8, "all_electrons_eV": -6.128, "VASP_eV": {"P and Os at 400 eV": -6.044, "P and Os_pv at 400 eV": -6.053, "P_h and Os_sv_GW at 900 eV": -6.153}}, {"distance_Å": 2.0, "all_electrons_eV": -7.146, "VASP_eV": {"P and Os at 400 eV": -7.109, "P and Os_pv at 400 eV": -7.124, "P_h and Os_sv_GW at 900 eV": -7.153}}, {"distance_Å": 2.2, "all_electrons_eV": -6.589, "VASP_eV": {"P and Os at 400 eV": -6.554, "P and Os_pv at 400 eV": -6.568, "P_h and Os_sv_GW at 900 eV": -6.587}}]}, "run_times": ["a free atom's levels in PySCF, in r²SCAN and then Hartree–Fock, to choose its frozen core, 2 runs (1 atoms): 3 to 20 s each on 16 vCPUs (AMD EPYC).", "all-electron runs of a free atom in PySCF: a search of its configurations in r²SCAN, and then LDA, PBE0, ωB97M-V, Hartree–Fock, MP2 and CCSD(T), 2 runs (1 atoms): 6 to 362 s each on 16 vCPUs (AMD EPYC).", "all-electron runs of the pair at each distance in PySCF: a search of its configurations in r²SCAN, and then LDA, PBE0, ωB97M-V, Hartree–Fock, MP2 and CCSD(T) (2 atoms): 8,084 s on 32 vCPUs (Intel Xeon).", "a search of the pair's configurations, in all-electron Hartree–Fock in PySCF (2 atoms): 3,646 s on 16 vCPUs (AMD EPYC).", "all-electron runs of a free atom in PySCF, from each high-spin filling of its s and d orbitals: r²SCAN, LDA, PBE0, ωB97M-V, Hartree–Fock, MP2 and CCSD(T) (1 atoms): 756 s on 16 vCPUs (AMD EPYC).", "a wider search of the pair's configurations, in all-electron r²SCAN in PySCF (2 atoms): 1,312 s on 32 vCPUs (Intel Xeon).", "all-electron r²SCAN single points without spin in PySCF, of the pair and its atoms (2 atoms): 206 s on 16 vCPUs (AMD EPYC)."]}